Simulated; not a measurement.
{"series": "Ions by the loss of Br from GaBr3L (L neutral), in the gas", "what_changes": "the ligand L", "about": "These values are gathered from the members' own records, and the series may have further members that aren't given here. A pair of members is compared in the methods that have both. The methods disagree on it if two put it in opposite orders, each by more than any stated margin, and it's otherwise too close to tell if one is within that margin. Signs are counted likewise. A percentage is null where the mean size is within the margin. Agreement between methods doesn't show that they're right.", "quantities": [{"quantity": "the threshold at 0 K of dissociative attachment, with the electron on what is lost, in eV"}, {"quantity": "the threshold at 0 K of dissociative ionisation, in eV", "methods_and_checks": ["A threshold is the least energy that an electron has to bring for the parts at rest, with no barrier or resonance calculated, and a negative one means that the step gives out energy. Single points in PySCF, in a triple-zeta basis with diffuse functions (quadruple zeta for CCSD(T)), on ωB97X-D3(BJ) structures, with a shared spin–orbit shift and, unless the value is vertical, zero-point energy. A member may never have been made. Each ion has the lowest form that any start reached. Other isomers weren't searched for, and may lie lower. The check that follows covers only the members that are marked as within it. On 16 measured thresholds of dissociative ionisation (of halomethanes, three hydrides and three carbonyls), ωB97M-V is off by a mean of 0.25 eV (2.1%), which passes the limit of 3% that was set beforehand, as do its trends."], "members": [{"member": "e⁻ + GaBr3(C2H4) → GaBr2(C2H4)⁺ + Br + 2 e⁻ (L = C2H4, ethylene)", "ωB97M-V": 10.38, "PBE0-D3(BJ)": 10.43, "r²SCAN-D4": 10.49, "B2GP-PLYP-D3(BJ)": 10.43, "CCSD(T)": 10.45}, {"member": "e⁻ + GaBr3(CO) → GaBr2(CO)⁺ + Br + 2 e⁻ (L = CO, carbonyl)", "ωB97M-V": 10.83, "PBE0-D3(BJ)": 10.89, "r²SCAN-D4": 10.96, "B2GP-PLYP-D3(BJ)": 10.87, "CCSD(T)": 10.88}, {"member": "e⁻ + GaBr3(PMe3) → GaBr2(PMe3)⁺ + Br + 2 e⁻ (L = PMe3, trimethylphosphine)", "ωB97M-V": 9.72, "PBE0-D3(BJ)": 9.75, "r²SCAN-D4": 9.79, "B2GP-PLYP-D3(BJ)": 9.78}, {"member": "e⁻ + GaBr3(NHMe2) → GaBr2(NHMe2)⁺ + Br + 2 e⁻ (L = NHMe2, dimethylamine)", "ωB97M-V": 10.09, "PBE0-D3(BJ)": 10.13, "r²SCAN-D4": 10.19, "B2GP-PLYP-D3(BJ)": 10.13, "CCSD(T)": 10.15}, {"member": "e⁻ + GaBr3(py) → GaBr2(py)⁺ + Br + 2 e⁻ (L = py, pyridine)", "ωB97M-V": 9.72, "PBE0-D3(BJ)": 9.77, "r²SCAN-D4": 9.85, "B2GP-PLYP-D3(BJ)": 9.77}, {"member": "e⁻ + GaBr3(NCMe) → GaBr2(NCMe)⁺ + Br + 2 e⁻ (L = NCMe, acetonitrile)", "ωB97M-V": 9.89, "PBE0-D3(BJ)": 9.94, "r²SCAN-D4": 10.01, "B2GP-PLYP-D3(BJ)": 9.97, "CCSD(T)": 9.99}, {"member": "e⁻ + GaBr3(OMe2) → GaBr2(OMe2)⁺ + Br + 2 e⁻ (L = OMe2, dimethyl ether)", "ωB97M-V": 10.15, "PBE0-D3(BJ)": 10.22, "r²SCAN-D4": 10.3, "B2GP-PLYP-D3(BJ)": 10.18, "CCSD(T)": 10.21}, {"member": "e⁻ + GaBr3(thf) → GaBr2(thf)⁺ + Br + 2 e⁻ (L = thf, tetrahydrofuran)", "ωB97M-V": 9.97, "PBE0-D3(BJ)": 10.02, "r²SCAN-D4": 10.09, "B2GP-PLYP-D3(BJ)": 10.0}, {"member": "e⁻ + GaBr3(SMe2) → GaBr2(SMe2)⁺ + Br + 2 e⁻ (L = SMe2, dimethyl sulfide)", "ωB97M-V": 10.06, "PBE0-D3(BJ)": 10.1, "r²SCAN-D4": 10.16, "B2GP-PLYP-D3(BJ)": 10.12, "CCSD(T)": 10.14}], "agreement": {"margin": 0.05, "all methods": {"on_each_member's_sign": {"agree": 9, "disagree": 0}, "on_each_pair's_order": {"agree": 32, "disagree": 0, "too_close_to_tell": 4}}, "PBE0-D3(BJ) against ωB97M-V": {"on_each_member's_sign": {"agree": 9, "disagree": 0}, "on_each_pair's_order": {"agree": 34, "disagree": 0, "too_close_to_tell": 2}, "mean_difference": 0.0489, "mean_absolute_difference_as_percent_of_the_mean_size": 0.5, "mean_absolute_difference_in_changes_between_members_as_percent_of_their_mean_size": 3.4}, "r²SCAN-D4 against ωB97M-V": {"on_each_member's_sign": {"agree": 9, "disagree": 0}, "on_each_pair's_order": {"agree": 34, "disagree": 0, "too_close_to_tell": 2}, "mean_difference": 0.114, "mean_absolute_difference_as_percent_of_the_mean_size": 1.1, "mean_absolute_difference_in_changes_between_members_as_percent_of_their_mean_size": 6.8}, "B2GP-PLYP-D3(BJ) against ωB97M-V": {"on_each_member's_sign": {"agree": 9, "disagree": 0}, "on_each_pair's_order": {"agree": 32, "disagree": 0, "too_close_to_tell": 4}, "mean_difference": 0.0489, "mean_absolute_difference_as_percent_of_the_mean_size": 0.5, "mean_absolute_difference_in_changes_between_members_as_percent_of_their_mean_size": 4.8}, "CCSD(T) against ωB97M-V": {"on_each_member's_sign": {"agree": 6, "disagree": 0}, "on_each_pair's_order": {"agree": 14, "disagree": 0, "too_close_to_tell": 1}, "mean_difference": 0.07, "mean_absolute_difference_as_percent_of_the_mean_size": 0.7, "mean_absolute_difference_in_changes_between_members_as_percent_of_their_mean_size": 5.6}}}, {"quantity": "the threshold at 0 K of dissociative attachment, with the electron on what remains, in eV"}]}